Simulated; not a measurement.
{"property": "capture of carriers at a defect's level", "host": "Hf₀.₅Zr₀.₅O₂ in hafnia's polar orthorhombic form, with Hf and Zr in alternate (001) planes", "formula": "HfZrO4", "space_group": "Pc", "defect": "F on a site of O next to F on a site of O", "symbol": "F_O–F_O", "level": "(+1/0)", "lies_on": "site 1 of O's 4 kinds (1 Hf and 2 Zr at a mean 2.11 Å in the crystal) and site 2 of O's 4 kinds (2 Hf and 1 Zr at a mean 2.11 Å in the crystal)", "series": ["Capture at the levels of F_O–F_O in Hf₀.₅Zr₀.₅O₂ in hafnia's polar orthorhombic form, with Hf and Zr in alternate (001) planes", "Capture at the (+1/0) level of F_O in Hf₀.₅Zr₀.₅O₂ in hafnia's polar orthorhombic form, with Hf and Zr in alternate (001) planes, alone and with a neighbouring defect"], "method": "Every value is calculated by DFT, and not measured, in our plane-wave PAW DFT code. Each is under its method's name: the screened hybrid HSE06; DD-r²SCAN, which is r²SCAN with a share of 1/ε∞ = 0.205 of unscreened exact exchange; the middle-range hybrid HISS; or plain r²SCAN, whose gap is too narrow. The cell has 144 sites, on r²SCAN's lattice, with one mean-value k-point and smooth cutoffs centred on 510 eV (HSE06 and HISS) and 570 eV (DD-r²SCAN and r²SCAN). Each charge's start came from a search of many sites, shapes and spins in r²SCAN and HSE06, on an earlier build. HSE06 relaxed those starts. To find two states that a downhill path joins, one charge's structure is then given the other charge and relaxed. Each method relaxed both states at those spins, and followed each along the line through the minima, with closed shells kept unpolarised. Lower electronic states were searched for at both minima's structures, and not at the other points. The points take a looser SCF tolerance than the default, which moved a test's energy by under 0.2 meV. Where the carrier leaves its orbital on the defect, the difference of the two curves is extended as a straight line. Levels have Kumagai and Oba's correction (Phys. Rev. B 89, 195205), and count from that method's own band edges. The ions beyond the cell are added, as a second vibration that a point charge displaces, to the relaxation energies, Huang–Rhys factors, light, barriers and cross-sections. Cross-sections follow Alkauskas, Yan and Van de Walle (Phys. Rev. B 90, 075202), on each method's anharmonic curves. All take HSE06's electron–phonon coupling with the bands within 26 meV of the edge, uncorrected for the cell's charge, and a point charge's Sommerfeld factor at HSE06's harmonic mean mass. That analysis is by our own code. There is no spin–orbit coupling, dispersion term, vibrational entropy or narrowing of the gap by vibrations.", "lab_check": {"result": "This kind missed most of the marks that were set before it was compared with measurements. Only its levels passed. The figures are HSE06's, mostly for Si, Ge and GaN, and no gate oxide or silicon nitride was checked.", "levels": "Passed in HSE06 and DD-r²SCAN, and missed in the other two. 55 of 57 were found, and missed by 0.13 eV on average (10% of the gap), and by up to 0.67. DD-r²SCAN's missed by 0.13, HISS's by 0.18 and r²SCAN's by 0.28. Differences within a host missed by 0.14 eV, which is 90% of their mean size, though those over 0.2 eV had the right sign in 93% of pairs. The only three in oxides (Ga₂O₃ and ZnO) were all about 0.4 eV too shallow (34 to 71% of their depth). HSE06's gaps of GaN and AlN are 8% too narrow, and the other hybrids' 5 to 16% too wide. Oxides' gaps may be further off.", "relaxation_energies": "Missed. 20 were too large by 0.17 eV on average (53% of the measured mean), as an offset and not a factor, and the other hybrids' were larger still. In GaN about 0.07 eV of that comes from how the measured ones are defined. Changes within a host were good to 28%, and those over 0.1 eV had the right sign in 96% of pairs. Ten phonon energies were 37% too low, largely as they leave out the ions beyond the cell.", "light": "Missed. All 16 energies were too low, by 0.45 eV on average (17%; DD-r²SCAN's missed by 12% and HISS's by 11%) and by up to 1.3 in ZnO, though changes over 0.2 eV within a host all had the right sign. Ten widths in GaN were within 11% on average, but their order was unreliable.", "cross_sections": "Missed badly. 30 of 44 got a value. The 16 that release under three times their relaxation energy were off by a median factor of 10, and by up to 10⁵. The other 14 were off by a median factor of about 6,000, and by up to 10¹⁰ or more, nearly all too low, as were all 7 at attractive centres.", "barriers": "Missed. The cross-sections' own had a value for only 11, which missed by 0.02 eV on average, or as much as their size. Of the 16 classical barriers on the curves, 8 were under 0.1 eV, and the rest were 0.12 to 2.3 eV. So a high barrier or a small cross-section here doesn't show that the real capture is slow."}, "known_error": "A random sample, of 69 levels of 25 defects, was repeated in HSE06 in a cell about twice as large, at one k-point. In gaps over 2 eV the levels moved by 0.3% of the gap on average, the relaxation energies by 1.5% of their mean and the barriers by 5% of theirs. In narrower gaps those were 1.3%, 7% and 27%, the last mostly in a few cases. Cross-sections typically moved under twofold, but at worst by over 10⁵ (in Ge). By the later, fuller set of those repeats, about one in nine distances between the minima, and one in seven Huang–Rhys factors, moved by 10% or more. Searching 26 crossings in all coordinates changed their barriers by about 20% of their mean, and lowered 5 by over 0.1 eV. In a small cell, VASP's HSE06 repeated 172 sums of the two relaxation energies to 0.3% of their mean in the wider gaps, and to 0.5% in the narrower. In one more it ended in another electronic state, and was 55% higher. A barrier that rests on an extended curve is rough. Searching 61 defects again, with three times the random moves, found a lower state at 7 of their 183 stable charges (4%).", "definitions": "Q is the mass-weighted distance along the straight line from the higher charge's minimum (x = 0) to the lower's (x = 1). A charge's relaxation energy is its energy at the other's structure above its own minimum. Its phonon energy is from the cell's curvature along Q about that minimum, and its Huang–Rhys factor counts the phonons in its relaxation. A barrier on the curves is the least classical energy at which the two states meet, with the carrier at its band's edge. Tunnelling or a crossing off the line can make a real activation energy far lower, and a repulsive centre's field adds to it. Marcus's is (released − λ)²/4λ, for the mean relaxation energy λ, where the two are within twofold. A capture is inverted if it releases more than the final charge's relaxation energy. Light's energies are vertical ones, between the level and that band's edge. They're given where they lie in the gap and both charges keep the carrier on the defect, and don't show that it glows. A width is at half height, for a Gaussian. It takes one vibration along the line for all those in the cell, and so is narrower than they would give wherever soft and stiff ones both take part. A cross-section is for direct capture by many phonons alone, into one final structure, and is the coefficient over √(3kT/m), with the density-of-states mass. It leaves out capture through excited or hydrogen-like states, other vibrations, Auger capture and light, so a real one can be far larger. The carrier is taken to be in its band, though many oxides trap holes by themselves. A host's atom between the sites, with an empty site beside it, has sometimes just swung aside by about 1 Å, with its bonds whole. A small v is a vacancy.", "notes_with_values_in_HSE06_unless_they_name_another_method": ["In this host HSE06 traps a hole with no defect, about 0.35 eV from its band's edge. So a defect binds one only by as much as its level is deeper than that.", "Some of these results are doubtful; see the notes after them."], "band_gap_eV": {"HSE06": 5.62, "DD-r²SCAN": 6.33, "HISS": 6.49, "r²SCAN": 4.47}, "level_above_valence_band_eV": {"HSE06": 5.12, "DD-r²SCAN": 5.56, "HISS": 5.88, "r²SCAN": 4.32}, "distance_between_the_minima_u½Å": {"HSE06": 3.0, "DD-r²SCAN": 2.87, "HISS": 2.97, "r²SCAN": 2.93}, "longest_move_of_an_atom_Å": {"HSE06": 0.29, "DD-r²SCAN": 0.27, "HISS": 0.27, "r²SCAN": 0.29}, "part_of_each_relaxation_energy_from_ions_beyond_the_cell_eV": 0.29, "states": [{"charge": 1, "net_spin_μB": 1, "structure_in_HSE06": "One F lies on a 3-fold site of O, with 2 Zr at 2.20 to 2.27 Å, 1 Hf at 2.30 Å, 6 O at 2.50 to 2.81 Å and 1 F at 2.81 Å. One F lies on a 3-fold site of O, with 2 Hf at 2.17 to 2.29 Å, 1 Zr at 2.30 Å, 6 O at 2.45 to 2.81 Å and 1 F at 2.81 Å. Those two atoms are 2.81 Å apart.", "relaxation_energy_eV": {"HSE06": 1.01, "DD-r²SCAN": 1.02, "HISS": 1.08, "r²SCAN": 0.9}, "phonon_energy_meV": {"HSE06": 25, "DD-r²SCAN": 25, "HISS": 26, "r²SCAN": 21}, "Huang_Rhys_factor": {"HSE06": 33.0, "DD-r²SCAN": 32.0, "HISS": 34.0, "r²SCAN": 33.0}}, {"charge": 0, "net_spin_μB": 0, "structure_in_HSE06": "One F lies on a 3-fold site of O, with 2 Zr at 2.24 to 2.26 Å, 1 Hf at 2.30 Å, 6 O at 2.51 to 2.81 Å and 1 F at 2.85 Å. One F lies on a 3-fold site of O, with 2 Hf at 2.19 to 2.29 Å, 1 Zr at 2.29 Å and 6 O at 2.44 to 2.77 Å. Those two atoms are 2.85 Å apart. Of the host's other atoms, these have drawn together: O–Hf from 3.28 to 2.68 Å.", "relaxation_is_a_rough_one_from_an_extended_curve_in": "r²SCAN", "relaxation_energy_eV": {"HSE06": 0.78, "DD-r²SCAN": 0.83, "HISS": 0.9, "r²SCAN": 0.57}, "phonon_energy_meV": {"HSE06": 26, "DD-r²SCAN": 28, "HISS": 28, "r²SCAN": 24}, "Huang_Rhys_factor": {"HSE06": 22.0, "DD-r²SCAN": 23.0, "HISS": 25.0, "r²SCAN": 15.0}}], "electron_capture": {"reaction": "F_O–F_O(+1) + e⁻ → F_O–F_O(0)", "centre": "attractive", "energy_released_eV": {"HSE06": 0.5, "DD-r²SCAN": 0.77, "HISS": 0.62, "r²SCAN": 0.14}, "barrier_on_the_curves_eV": {"HSE06": 0.04, "DD-r²SCAN": 0.0, "HISS": 0.03}, "Marcus's_barrier_eV": {"HSE06": 0.04, "DD-r²SCAN": 0.01, "HISS": 0.04, "r²SCAN": 0.12}, "absorbed_light_that_frees_the_carrier_eV": {"HSE06": 1.51, "DD-r²SCAN": 1.78, "HISS": 1.69, "r²SCAN": 1.04}, "doubts_on_the_cross_section": "A value over 2.4e-14 cm² passes what s-wave scattering allows at 300 K, so it only shows that the capture is very fast.", "direct_multiphonon_cross_section_at_300_K_cm²": {"HSE06": 5.8e-14, "DD-r²SCAN": 1.7e-13, "HISS": 5.8e-14, "r²SCAN": 3.5e-15}, "its_range_among_the_hybrids_in_decades": 0.5, "in_HSE06": {"coupling_eV_per_u½Å": 0.025, "coupling_taken_at": "F_O–F_O(0)", "Sommerfeld_factor_at_300_K": 9.2, "coefficient_at_300_K_cm³_per_s": 5e-07, "cross_section_cm²": {"150 K": 1.1e-13, "450 K": 4.2e-14}, "its_activation_energy_near_300_K_eV": -0.02}}, "hole_capture": {"reaction": "F_O–F_O(0) + h⁺ → F_O–F_O(+1)", "centre": "neutral", "energy_released_eV": {"HSE06": 5.12, "DD-r²SCAN": 5.56, "HISS": 5.88, "r²SCAN": 4.32}, "barrier_on_the_curves_eV": {"HSE06": "over 2.5", "DD-r²SCAN": "over 2.5", "HISS": "over 2.5", "r²SCAN": "over 2.5"}, "Marcus's_barrier_eV": {"HSE06": "over 2.5", "DD-r²SCAN": "over 2.5", "HISS": "over 2.5", "r²SCAN": "over 2.5"}, "emitted_light_eV": {"HSE06": 4.11, "DD-r²SCAN": 4.55, "HISS": 4.8, "r²SCAN": 3.43}, "its_width_at_0_K_eV": {"HSE06": 0.5, "DD-r²SCAN": 0.5, "HISS": 0.51, "r²SCAN": 0.48}, "doubts_on_the_cross_section": "In HSE06 the capture releases over three times its relaxation energy, where one vibration gives far too little, and other routes usually take over.", "direct_multiphonon_cross_section_at_300_K_cm²": {"HSE06": "under 1e-24", "DD-r²SCAN": "under 1e-24", "HISS": "under 1e-24", "r²SCAN": "under 1e-24"}, "in_HSE06": {"coupling_eV_per_u½Å": 0.028, "coupling_taken_at": "F_O–F_O(0)", "Sommerfeld_factor_at_300_K": 1.0}}, "agreement_between_methods": {"the_level_lies": {"in the gap's upper half": "HSE06, DD-r²SCAN, HISS and r²SCAN"}, "the_lower_barrier_on_the_curves_is": {"the electron's": "HSE06, DD-r²SCAN, HISS and r²SCAN"}, "the_electron's_capture_is": {"not inverted": "HSE06, DD-r²SCAN, HISS and r²SCAN"}, "the_hole's_capture_is": {"inverted": "HSE06, DD-r²SCAN, HISS and r²SCAN"}, "range_of_λ_among_the_hybrids_as_percent_of_its_mean": 10}, "atoms_in_HSE06": {"orbital_that_takes_the_carrier": "By Löwdin's projections at x = 0.5 and one k-point, which can make like atoms differ, it has 30% on Zr3 (mostly d), 25% on Zr1 (mostly d) and 18% on Hf4 (mostly d), and 11% on the half of the atoms that is furthest from the defect.", "bonds_and_near_distances_that_change_most_Å_from_+1_to_0": ["O9–Hf5 3.056 → 2.680", "Zr3–O8 2.376 → 2.516", "Zr1–Zr3 3.35 → 3.21", "Hf4–O10 2.130 → 2.221", "O5–Hf1 2.105 → 2.040", "O11–Zr4 2.289 → 2.350", "Zr1–O6 2.195 → 2.254"], "columns": "atom | place at x = 0, in Å from the defect's middle | move to x = 1, in Å | moments at x = 0 and 1, in μB | Bader charges likewise", "nearest_atoms": ["F1 | -0.62 0.00 -1.26 | 0.00 0.02 0.00 | 0.01 0.00 | -0.83 -0.83", "F2 | 0.62 0.00 1.26 | 0.03 -0.05 0.04 | 0.00 0.00 | -0.83 -0.83", "Hf1 | 1.56 1.80 2.02 | 0.03 -0.01 0.00 | 0.03 0.00 | 2.78 2.76", "Zr1 | -1.52 1.87 -0.52 | 0.02 0.07 0.02 | 0.27 0.00 | 2.57 2.46", "Zr2 | 1.26 -1.11 -0.65 | -0.01 0.01 0.01 | 0.00 0.00 | 2.74 2.74", "Hf2 | -1.27 -1.06 2.01 | -0.01 -0.01 0.01 | 0.00 0.00 | 2.78 2.78", "Hf3 | -1.19 -1.06 -3.21 | 0.01 0.01 0.01 | 0.00 0.00 | 2.79 2.78", "O1 | -0.13 -2.26 0.66 | -0.01 -0.01 0.00 | 0.00 0.00 | -1.39 -1.39", "O2 | 0.11 -2.30 -1.89 | 0.01 0.01 0.00 | 0.00 0.00 | -1.38 -1.38", "O3 | 3.15 0.65 1.20 | 0.00 -0.01 -0.02 | 0.00 0.00 | -1.38 -1.38", "O4 | 1.94 0.65 -1.30 | 0.00 0.00 0.00 | 0.00 0.00 | -1.36 -1.35", "O5 | -0.01 2.52 0.81 | 0.06 -0.12 0.02 | 0.05 0.00 | -1.43 -1.41", "O6 | -3.21 0.71 -1.32 | 0.00 0.01 0.00 | 0.00 0.00 | -1.37 -1.37", "O7 | -2.03 0.65 1.23 | -0.01 -0.01 0.01 | 0.00 0.00 | -1.38 -1.38", "Zr3 | 1.03 4.02 -0.54 | -0.10 0.01 0.06 | 0.29 0.00 | 2.55 2.28", "Hf4 | -1.14 4.05 1.96 | 0.01 -0.03 -0.09 | 0.11 0.00 | 2.72 2.50", "O8 | 2.71 2.99 -1.87 | 0.02 -0.03 -0.02 | 0.00 0.00 | -1.38 -1.38", "O9 | -0.62 5.15 -1.45 | 0.13 0.16 -0.21 | 0.04 0.00 | -1.38 -1.39", "Hf5 | 1.43 6.70 -3.09 | -0.05 -0.05 0.06 | 0.01 0.00 | 2.79 2.79", "O10 | -0.64 5.08 3.76 | 0.01 0.01 0.00 | 0.00 0.00 | -1.36 -1.36", "O11 | 0.10 7.78 -1.86 | 0.02 0.06 0.01 | 0.00 0.00 | -1.38 -1.37", "Zr4 | -1.50 6.74 -0.59 | 0.01 -0.05 0.02 | 0.01 0.00 | 2.74 2.73"]}, "curves_in_HSE06": {"columns": "x | Q in u½Å | the cell's energy in eV above its own minimum, of F_O–F_O(+1) | of F_O–F_O(0). Brackets mark a point that the curve leaves out, as one charge's electrons are changing their state there or before it, and a dash one that wasn't obtained.", "points": ["-2.04 | -6.13 | 2.605 | –", "-1.86 | -5.59 | 2.054 | –", "-0.99 | -2.96 | 0.522 | (0.939)", "-0.46 | -1.37 | 0.130 | (0.696)", "0.00 | 0.00 | 0.000 | 0.490", "0.25 | 0.75 | 0.042 | 0.322", "0.50 | 1.50 | 0.172 | 0.160", "0.75 | 2.25 | 0.398 | 0.043", "1.00 | 3.00 | 0.728 | 0.000", "1.46 | 4.37 | 1.627 | 0.174", "1.84 | 5.50 | 2.694 | 0.627", "2.22 | 6.64 | 4.099 | 1.427", "2.59 | 7.77 | 5.880 | 2.635"]}, "host_crystal": {"primitive_cell_Å": ["0.0000 5.0511 0.0000", "-0.0077 0.0000 5.0781", "5.2654 0.0000 -0.0080"], "supercell_matrix": [[-2, 1, -1], [1, -2, -1], [-1, -2, 1]], "nearest_image_Å": 12.5, "means_over_directions_in_r²SCAN": {"optical_permittivity": 4.88, "static_permittivity": 23.6, "mean_longitudinal_optical_phonon_meV": 83}, "masses_of_one_band_and_valley_in_HSE06": {"electron": {"density_of_states": 1.8, "harmonic_mean": 1.8}, "hole": {"density_of_states": 2.5, "harmonic_mean": 1.7}}}, "notes_on_the_results": {"notes_with_values_in_HSE06_unless_they_name_another_method": ["F_O–F_O(+1) is never the lowest charge (a negative U), by at least 0.02 eV: +2 and -2 are equal at 5.08 eV from the valence band's edge, though their lowest states and its own aren't all on one kind of site.", "F_O–F_O(0) is never the lowest charge (a negative U), by at least 0.06 eV: +2 and -2 are equal at 5.08 eV from the valence band's edge, though their lowest states and its own aren't all on one kind of site.", "At the other charge's structure F_O–F_O(0) has a lower electronic state than the one whose values are given: by 0.09 eV in HSE06 (net spin 2 μB), 0.10 eV in DD-r²SCAN (net spin 2 μB) and 0.14 eV in HISS (net spin 0 μB)."]}, "run_times": ["HSE06 relaxation and search for lower electronic states in our DFT code, 3 runs (144 atoms): 33 to 45 s each on one H100.", "HSE06 in our DFT code: both charges' relaxations, the points of both curves, and the searches for lower electronic states (144 atoms): 252 s on one H100.", "HSE06 relaxation of the perfect supercell, and band edges in the primitive cell, in our DFT code (144 atoms): 24 s on one H200.", "HSE06 electron–phonon couplings with the band edges in our DFT code (144 atoms): 64 s on one H100.", "DD-r²SCAN in our DFT code: both charges' relaxations, the points of both curves, and the searches for lower electronic states (144 atoms): 371 s on one H100.", "DD-r²SCAN relaxation of the perfect supercell, and band edges in the primitive cell, in our DFT code (144 atoms): 31 s on one H200.", "HISS in our DFT code: both charges' relaxations, the points of both curves, and the searches for lower electronic states (144 atoms): 331 s on one H100.", "HISS relaxation of the perfect supercell, and band edges in the primitive cell, in our DFT code (144 atoms): 34 s on one H200.", "r²SCAN in our DFT code: both charges' relaxations, the points of both curves, and the searches for lower electronic states (144 atoms): 1,439 s on 32 vCPUs (Intel Xeon 6975P-C).", "r²SCAN relaxation of the perfect supercell, and band edges in the primitive cell, in our DFT code (144 atoms): 30 s on 32 vCPUs (AMD EPYC)."]}